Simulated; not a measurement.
{"formula": "BaNi2Rh", "space_group": "R3m", "property": "relaxed structure and formation energy", "method": {"name": "r²SCAN", "program": "dft", "known_error": "On magnetic metals in our tests, it missed measured formation enthalpies by 0.08 eV per atom and volumes by 2% on average. Its competing phases and elements may have used any of our builds. Put on one zero, their energies agreed within 0.13 meV per atom in nine of ten, but about one magnetic run in fifty ended in another state."}, "notes": ["A learned potential took the relaxation's first steps, and DFT finished it. No distortion of lower symmetry was looked for, except any that an order of spins or orbitals brings, so the crystal may be unstable against one.", "The hull is built from a list of measured and predicted phases of these elements, in the same method. Most of those were relaxed by a learned potential and then loosely by DFT, which in a few left the potential's cell as it was.", "In our tests the cohesive energies of 22 transition metals missed by 0.4 eV per atom on average, and a compound carries its elements' errors in proportion.", "The states at the Fermi level are averaged over about 0.1 eV.", "A label such as Ni1 counts that element's sites, in the structure's order.", "The formation energy is relative to bcc Ba, ferromagnetic fcc Ni and fcc Rh."], "caution": "Some of these results are doubtful; see the notes after them.", "values": {"formation_energy_eV_per_atom": -0.054, "energy_above_hull_meV_per_atom": 58, "cohesive_energy_eV_per_atom": 4.25, "band_gap_eV": 0.0, "states_at_fermi_level_per_eV_per_atom": 0.88, "unenhanced_sommerfeld_coefficient_mJ_per_K2_per_mol_of_atoms": 2.06, "density_g_per_cm3": 7.08, "volume_Å3_per_atom": 20.96, "magnetic_order": "antiferromagnetic", "kind_of_order_is_decided_in_this_method": false, "net_moment_μB_per_formula_unit": 0.0, "dimensions_of_bonding": 3, "is_polar": true, "nearest_neighbours_Å": {"Ni–Ni": 2.44, "Ni–Rh": 2.45, "Ba–Ni": 2.92}, "neighbours": {"Ba": "10 Ni (1 at 2.92 and 9 at 3.51 to 3.66 Å) and 4 Rh (1 at 2.96 and 3 at 3.48 Å)", "Ni1": "3 Ni at 2.44 Å, 3 Rh at 2.47 Å and 4 Ba (1 at 2.92 and 3 at 3.51 Å)", "Ni2": "3 Ni at 2.44 Å, 3 Rh at 2.45 Å and 6 Ba (3 at 3.64 and 3 at 3.66 Å) [distorted icosahedron]", "Rh": "6 Ni (3 at 2.45 and 3 at 2.47 Å) and 4 Ba (1 at 2.96 and 3 at 3.48 Å)"}, "lowest_mixture_of_other_formulas": [{"formula": "BaRh", "space_group": "R-3m", "share_of_atoms": 0.5, "formation_energy_eV_per_atom": -0.223, "structure_is_from": "Alexandria"}, {"formula": "Ni", "share_of_atoms": 0.5}], "energy_above_that_mixture_meV_per_atom": 58}, "structure": {"cell": {"a": 4.215, "c": 16.351}, "sites": [["Ba", "3a", 0, 0, 0], ["Ni", "3a", 0, 0, 0.1787], ["Ni", "3a", 0, 0, 0.5008], ["Rh", "3a", 0, 0, 0.8192]], "relaxed_in": "r²SCAN", "before_relaxation": {"source": "a calculated one from the Alexandria database", "space_group": "R3m", "cell": {"a": 4.249, "c": 16.505}, "sites": [["Ba", "3a", 0, 0, 0], ["Ni", "3a", 0, 0, 0.1806], ["Ni", "3a", 0, 0, 0.4967], ["Rh", "3a", 0, 0, 0.8168]]}}, "notes_on_the_results": {"notes": ["Another structure of this formula, one from Alexandria in space group R-3m, lies 12 meV per atom below the crystal. That structure has a formation energy of −0.066 eV per atom and 20.7 Å³ per atom, and is listed with 4 atoms in its primitive cell. On its own mesh of k-points, that structure's gap is zero in r²SCAN.", "The magnetic order is undecided, since the lowest states are too close to rank with confidence. DFT often gives a metal weak moments that the real one lacks, so this one's may not be real."]}, "run_times": {"relaxation_and_ground_state": ["The learned potential PET-OMat, first guess at the structure, which DFT may not use (4 atoms): 11 s on 4 vCPUs (AMD EPYC).", "r²SCAN single point, 12 runs: from 11 s (4 atoms, 675 k-points, light settings) to 45 s (4 atoms, 700 k-points, spin-polarised, light settings) on 4 vCPUs (Intel Xeon), summing to 5.6 min.", "r²SCAN single point, 9 runs (8 atoms, spin-polarised): from 8 s (350 k-points, light settings) to 41 s (392 k-points, light settings) on 16 vCPUs, summing to 2.5 min.", "r²SCAN relaxation, 2 runs (4 atoms, 500 k-points, spin-polarised, 6 steps): 39 to 59 s each on 4 vCPUs (Intel Xeon).", "r²SCAN relaxation, 4 runs (spin-polarised): from 45 s (8 atoms, 1,352 k-points, 4 steps) to 3.0 min (4 atoms, 2,704 k-points, 12 steps) on 16 vCPUs, summing to 5.8 min.", "r²SCAN single point with band energies (8 atoms, 1,352 k-points, bands at 144 k-points, spin-polarised): 82 s on 16 vCPUs (Intel Xeon).", "Together these used 3.1 vCPU-hours."]}}